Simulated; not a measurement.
{"series": "Guests making the same hops into vacancies of amorphous W₃₆Si₁₄N₅₀, in which only the guest changes", "guest": "Au", "host": "amorphous W₃₆Si₁₄N₅₀", "what": "One Au atom on a site of W, hopping into a vacancy of that site's element beside it. A real glass needn't diffuse by vacancies, which can close up, above all when it's warm.", "method": "Plane-wave PAW DFT in our DFT code, in neutral cells at the host's own lattice, with a Gaussian smearing of 0.1 eV and no vibrational terms. r²SCAN relaxed the atoms to about 0.025 eV/Å, and ran climbing-image elastic bands to 0.06, at the one k-point (¼, ¼, ¼) and without the program's default test that a top has only one unstable direction. Its energies are single points with a search for lower electronic states, on a shifted 2×2×2 mesh, with a smooth cutoff centred on 510 eV, and are extrapolated to no smearing. PBEsol and RPBE have the same structures, scaled to the host's volume in that functional, with no relaxation or search of their own, so a very low barrier can come out negative. They start from r²SCAN's state, or for a foreign guest from V to Ni afresh, with a moment on it.", "search": "The learned potential PET-MAD-S 1.6 tried 24 random vacancies, each with up to three of its nearest like atoms. 24 stayed open at both ends of a hop with a barrier, and each took its easiest such hop. r²SCAN ran 12 of them for the host's own atom, and these are among those that it confirmed. So they aren't a fair sample of all its sites, and probably favour that atom over a guest. A guest starts from that atom's band. The potential also relaxed three bowed paths for it, and r²SCAN ran the lowest that went another way, if that was about as low. Other neighbours' hops, and the vacancy's way back round the guest, weren't tried.", "definitions": "The substitution energy is that of exchanging a host atom for the guest, with both elements as reservoirs. It and the binding count from any lower state to which the host relaxed once its atom was put back (host_settled_by_eV). A vacancy's formation energy is against its own element too. The binding is positive where the guest makes the vacancy cheaper to form. The barrier is the path's top over its start. The activation over the host's own atom is the guest's barrier, less that atom's on the same hop and less the binding. An element's reference is its crystal, relaxed in each functional: face-centred cubic Au; body-centred cubic W. A rate is (kT/h) exp(−barrier/kT), with that prefactor assumed, for a guest that is already at the start. It ignores the hop back, and so is no rate of diffusion. Neighbours lie within 0.45 Å of the sum of the two covalent radii. Charges and volumes are Bader's, and are null where the program warned of unstable basins at or beside the guest, and for Be, whose charges proved erratic. Moments are Hirshfeld's, and in a host that is otherwise no magnet a small one on the cell alone may be an artefact. atoms_near lists those within 3.6 Å of the guest, by their x, y and z from it in Å. band is at the one k-point, and gives each image's distance of the guest from its start in Å, and its energy in eV. Of the other bands, an unfinished one was usually stopped as too high, so its top is no saddle, and one to no well ends under 0.05 eV below its top. band's_warnings are the program's own codes. estimated_change_at_a_relaxed_volume_eV comes from the pressures and the bulk modulus, and isn't included in any value.", "lab_check": "This sort of host hasn't been checked. In metallic glasses, changes between guests in the main method's mean activation over the host's own atom missed those in measured activation energies of diffusion by 105% of their size.", "known_errors": "Sites differ, and one guest's barriers in one host scatter by a median 60% of their mean. A missed path leaves a barrier too high. Twice as many bowed paths from another seed moved 48 barriers by a mean of 0.000 eV (0.0% of their mean size). Going from the one k-point to the mesh moved 1309 barriers of voids and vacancies by a mean of 0.05 eV (5% of their mean size), and a 3×3×3 mesh then moved 16 voids' barriers by a mean of 0.02 eV (1% of their mean size). VASP's r²SCAN, on the same structures, differed from 23 barriers by a mean of 0.005 eV (0.5% of their mean size). The test of a top's order left 13 voids' barriers unchanged, 12 of them in metallic glasses. Three more, in trial cells of nitrides, gave no comparison, as the repeat found a lower start. No larger cell was tried.", "the_host": {"cells": "3 periodic cells with no surface, chosen from four or five for a low energy and no strong Bragg peak, though so small a cell can be partly ordered or demixed. Learned potentials quenched them from the melt (NEP89, under 1 GPa, at about 100 K/ps; PET-MAD-S 1.6 at about 200 K/ps), with springs to keep hot anions from pairing. The learned PET-MAD-S 1.6 annealed each briefly and kept whichever of 410 or more local disturbances, swaps of unlike atoms among them, lowered it, and r²SCAN relaxed it to about zero stress. Such a glass can still settle further, and a deposited film can be more porous, less pure or crystalline.", "atoms_in_a_cell": {"N": 56, "Si": 16, "W": 40}, "in_r²SCAN_without_spin": {"density_g_cm3": 10.64, "one_cell's_rough_bulk_modulus_GPa": 210, "states_at_the_Fermi_level_per_eV_and_atom": 0.23}}, "over_the_hops": {"on_W_sites": {"substitution_energy_eV": {"count": 4, "mean": {"r²SCAN": 1.25, "PBEsol": 1.29, "RPBE": 1.22}, "r²SCAN's_range": [0.32, 1.77], "r²SCAN's_standard_error": 0.33, "methods'_agreement_beyond_0.05_eV": {"on_each_member's_sign": {"agree": 4, "disagree": 0}, "on_each_pair's_order": {"agree": 5}}}, "barrier_eV": {"count": 2, "mean": {"PBEsol": 1.02, "RPBE": 0.9}, "r²SCAN's_range": [0.97], "r²SCAN's_standard_error": 0.03, "methods'_agreement_beyond_0.05_eV": {"on_each_member's_sign": {"agree": 2, "disagree": 0}, "on_each_pair's_order": {"agree": 0, "disagree": 0}}}, "activation_over_the_host's_own_atom_eV": {"mean": {"PBEsol": -0.75}, "methods'_agreement_beyond_0.05_eV": {"on_each_member's_sign": {"disagree": 0}}}}}, "hops": [{"hop": 1, "cell": 1, "between_sites_of": "W", "no_barrier": "From both sites the guest relaxed to within 1 Å of one place, so it makes no hop between them.", "substitution_energy_eV": {"r²SCAN": 0.32, "PBEsol": 0.3, "RPBE": 0.23}, "in_r²SCAN": {"with_no_vacancy": {"distance_from_the_site_Å": 0.3, "neighbours": {"N": {"count": 2, "shortest_Å": 2.46, "mean_Å": 2.48}, "Si": {"count": 2, "shortest_Å": 2.41, "mean_Å": 2.63}, "W": {"count": 4, "shortest_Å": 2.61, "mean_Å": 2.85}}, "charge_e": -0.57, "volume_Å³": 20.9, "moment_μB": 0.0}, "at_the_start": {"neighbours": {"Si": {"count": 2, "shortest_Å": 2.34, "mean_Å": 2.61}, "W": {"count": 4, "shortest_Å": 2.86, "mean_Å": 3.03}}, "charge_e": -0.65, "volume_Å³": 24.9, "moment_μB": 0.0, "atoms_near": "Si 0.55 1.78 1.42; N -0.97 -2.33 0.04; W -2.62 -1.15 0.05; Si 0.60 -0.72 -2.73; W 2.45 -1.24 -1.12; Si 2.31 1.29 -1.38; N 2.60 -1.32 0.91; W -2.18 1.11 1.97; N 1.73 1.02 2.46; W 0.54 -2.90 -1.16; N 0.68 3.11 0.49; N 1.10 1.98 -2.37; N -2.44 -0.86 2.04; N -2.36 -1.50 -2.07; N -2.28 2.62 0.67; N -0.63 2.15 2.75"}}}, {"hop": 2, "cell": 1, "between_sites_of": "W", "doubts": ["Some of these results are doubtful; see the notes after them."], "barrier_eV": {"RPBE": 0.89}, "end_over_start_eV": {"r²SCAN": 0.55, "PBEsol": 0.53, "RPBE": 0.48}, "substitution_energy_eV": {"r²SCAN": 1.77, "PBEsol": 1.96, "RPBE": 1.69}, "activation_over_the_host's_own_atom_eV": {"PBEsol": -0.75}, "log10_of_the_hop's_rate_per_s": {"100 °C": {"r²SCAN": -1.1, "PBEsol": -1.0, "RPBE": 0.8, "spread": 1.9}, "400 °C": {"r²SCAN": 5.4, "PBEsol": 5.5, "RPBE": 6.5, "spread": 1.1}}, "in_r²SCAN": {"with_no_vacancy": {"distance_from_the_site_Å": 0.8, "neighbours": {"N": {"count": 3, "shortest_Å": 2.08, "mean_Å": 2.14}, "W": {"count": 5, "shortest_Å": 2.81, "mean_Å": 3.11}}, "charge_e": 0.34, "volume_Å³": 18.1, "moment_μB": 0.0}, "at_the_start": {"neighbours": {"N": {"count": 3, "shortest_Å": 2.05, "mean_Å": 2.14}, "W": {"count": 4, "shortest_Å": 2.73, "mean_Å": 3.09}}, "charge_e": 0.36, "volume_Å³": 18.6, "moment_μB": 0.0, "cell's_moment_μB": 0.2, "atoms_near": "N -1.98 -0.42 -0.31; N 1.96 0.54 0.41; N 0.39 1.04 -2.03; W 0.50 -0.98 2.50; N -1.53 -0.47 2.32; N 0.12 -2.88 -0.47; Si 1.83 2.26 0.80; W -0.69 1.44 2.60; Si 2.94 0.03 -1.00; N 1.87 -2.14 1.49; N 0.65 2.46 1.98; W -3.03 0.34 1.06; N -1.21 -1.17 -2.88; W -1.34 0.86 -2.94; Si 2.99 -0.74 1.52; N -2.31 2.02 1.71; W 0.00 -2.66 -2.30; N -1.69 2.71 -1.65"}, "at_the_top": {"neighbours": {"N": {"count": 2, "shortest_Å": 2.08, "mean_Å": 2.12}, "W": {"count": 5, "shortest_Å": 2.76, "mean_Å": 3.07}}, "charge_e": 0.26, "volume_Å³": 19.2, "moment_μB": 0.0, "atoms_near": "N -1.79 0.98 -0.43; N 0.39 -2.09 -0.37; N 2.09 1.56 0.63; N -1.28 0.61 2.31; W 0.13 -1.64 -2.21; W 0.73 0.08 2.69; N 2.09 -1.11 1.67; N -1.10 -0.16 -2.78; N 0.54 2.29 -2.03; W 0.62 -2.70 1.48; W -2.75 -0.51 -1.65; Si 3.00 1.11 -0.82; N -2.71 -1.95 -0.44; W -2.82 1.51 1.15; W -1.22 1.79 -2.68; Si 3.13 0.37 1.65"}, "moving_most_across_the_top": "the guest", "at_the_end": {"neighbours": {"N": {"count": 3, "shortest_Å": 2.04, "mean_Å": 2.12}, "W": {"count": 5, "shortest_Å": 2.71, "mean_Å": 2.96}}, "charge_e": 0.34, "volume_Å³": 18.6, "moment_μB": 0.0, "cell's_moment_μB": 0.5}, "jump_Å": 1.5, "neighbours_left_behind": 4, "other_atoms_that_moved_over_1_Å": [], "band": [[0.0, 0.0], [0.1, 0.05], [0.3, 0.29], [0.7, 0.77], [1.1, 1.01], [1.4, 0.93], [1.5, 0.9], [1.5], [1.5, 0.66], [1.5, 0.69], [1.5, 0.68]], "band's_warnings": ["neb_end_point"], "other_bands'_tops_eV": ["1.05"], "moved_with_spin": false, "rise_in_the_cell's_pressure_from_start_to_top_GPa": 0.35, "estimated_change_at_a_relaxed_volume_eV": {"barrier": -0.01}}, "notes_on_the_results": {"doubts": ["At the end, the guest lies over 1 Å from its place in the hop of the host's own atom."]}}, {"hop": 3, "cell": 2, "between_sites_of": "W", "no_barrier": "The guest hardly rests at its start, as its path rises by under 0.05 eV, on the band or in the single points.", "no_binding": "The pair falls from its start with hardly any barrier, so that is no resting place.", "doubts": ["Some of these results are doubtful; see the notes after them."], "substitution_energy_eV": {"r²SCAN": 1.65, "PBEsol": 1.59, "RPBE": 1.77}, "host_settled_by_eV": {"r²SCAN": 0.35}, "in_r²SCAN": {"with_no_vacancy": {"distance_from_the_site_Å": 0.7, "neighbours": {"N": {"count": 2, "shortest_Å": 2.34, "mean_Å": 2.36}, "Si": {"count": 2, "shortest_Å": 2.33, "mean_Å": 2.61}, "W": {"count": 6, "shortest_Å": 2.69, "mean_Å": 3.01}}, "volume_Å³": 19.6, "moment_μB": 0.0, "cell's_moment_μB": 0.6}, "at_the_start": {"neighbours": {"N": {"count": 2, "shortest_Å": 2.15, "mean_Å": 2.3}, "Si": {"count": 2, "shortest_Å": 2.32, "mean_Å": 2.61}, "W": {"count": 4, "shortest_Å": 2.62, "mean_Å": 3.0}}, "charge_e": -0.35, "volume_Å³": 20.7, "moment_μB": 0.0, "atoms_near": "N 1.40 -1.33 0.95; Si -1.16 1.89 0.67; N -0.01 -1.80 -1.66; N 0.27 0.84 -2.43; W -2.41 -0.58 0.85; Si 0.85 -0.77 -2.66; N 1.52 1.29 2.10; W 0.29 2.52 -1.47; Si -1.67 -2.01 -1.79; N -2.21 -2.32 -0.09; W 1.95 2.48 0.64; W 2.71 -1.70 -0.47; W 2.95 -0.13 1.81; N 2.35 2.32 -1.41"}}, "notes_on_the_results": {"doubts": ["The host settled by 0.3 eV around this guest, so its cell is no longer quite the one that other guests met."]}}, {"hop": 4, "cell": 3, "between_sites_of": "W", "no_binding": "Beside the vacancy the guest led to an arrangement that is lower for the host's own atom too, and that gain would count as binding.", "barrier_eV": {"r²SCAN": 0.97, "PBEsol": 1.02, "RPBE": 0.9}, "end_over_start_eV": {"r²SCAN": 0.05, "PBEsol": 0.26, "RPBE": 0.26}, "substitution_energy_eV": {"r²SCAN": 1.25, "PBEsol": 1.3, "RPBE": 1.2}, "log10_of_the_hop's_rate_per_s": {"100 °C": {"r²SCAN": -0.2, "PBEsol": -0.8, "RPBE": 0.7, "spread": 1.5}, "400 °C": {"r²SCAN": 5.9, "PBEsol": 5.5, "RPBE": 6.4, "spread": 0.9}}, "host_settled_by_eV": {"r²SCAN": 0.08}, "in_r²SCAN": {"with_no_vacancy": {"distance_from_the_site_Å": 0.7, "neighbours": {"N": {"count": 2, "shortest_Å": 2.24, "mean_Å": 2.3}, "Si": {"count": 1, "shortest_Å": 2.41, "mean_Å": 2.41}, "W": {"count": 5, "shortest_Å": 2.55, "mean_Å": 2.84}}, "charge_e": -0.47, "volume_Å³": 19.8, "moment_μB": 0.0}, "at_the_start": {"neighbours": {"N": {"count": 3, "shortest_Å": 2.17, "mean_Å": 2.28}, "Si": {"count": 1, "shortest_Å": 2.67, "mean_Å": 2.67}, "W": {"count": 4, "shortest_Å": 2.67, "mean_Å": 2.8}}, "charge_e": 0.03, "volume_Å³": 17.8, "moment_μB": 0.0, "cell's_moment_μB": 0.3, "atoms_near": "N 0.69 1.98 0.56; N 0.26 0.32 -2.21; N 2.26 -0.84 0.12; N 0.41 -1.33 2.13; W -1.64 0.81 -1.94; Si -0.80 -2.54 0.11; W -1.22 -0.16 2.47; W -2.66 -0.99 -0.23; W 1.51 -2.37 0.86; Si -0.73 2.85 0.47; N -1.90 2.05 1.52; Si 1.28 -0.77 -2.98; N -3.02 -0.40 1.64; Si 2.17 2.72 0.56"}, "at_the_top": {"neighbours": {"N": {"count": 3, "shortest_Å": 2.01, "mean_Å": 2.14}, "W": {"count": 3, "shortest_Å": 2.72, "mean_Å": 2.99}}, "charge_e": 0.38, "volume_Å³": 19.5, "moment_μB": 0.0, "atoms_near": "N 0.08 1.98 -0.33; N -0.42 -1.63 1.35; N 1.77 -1.27 -0.53; W -1.96 -0.35 1.86; N -0.32 0.09 -2.74; W 0.82 -2.72 0.17; Si -1.41 2.69 -0.17; Si 1.60 2.62 -0.11; Si -1.40 -2.62 -0.83; N -2.50 1.80 0.90; N 2.77 1.65 0.72; W -2.18 0.52 -2.56; N 1.63 -0.39 3.06; Si 2.95 -0.99 -1.72"}, "moving_most_across_the_top": "the guest", "at_the_end": {"neighbours": {"N": {"count": 3, "shortest_Å": 2.08, "mean_Å": 2.21}, "Si": {"count": 1, "shortest_Å": 2.78, "mean_Å": 2.78}, "W": {"count": 3, "shortest_Å": 2.7, "mean_Å": 2.88}}, "charge_e": 0.28, "volume_Å³": 18.4, "moment_μB": 0.0, "cell's_moment_μB": 0.7}, "jump_Å": 2.42, "neighbours_left_behind": 4, "other_atoms_that_moved_over_1_Å": ["N 1.1"], "band": [[0.0, 0.0], [0.3, 0.35], [0.9, 0.93], [1.6, 0.78], [2.3, 0.66], [2.4, 0.12], [2.4, 0.11]], "moved_with_spin": false, "rise_in_the_cell's_pressure_from_start_to_top_GPa": 0.64, "estimated_change_at_a_relaxed_volume_eV": {"barrier": -0.02}}, "notes_on_the_results": {"doubts": ["At the end, a host atom lies over 1 Å from its place in the hop of the host's own atom."]}}], "run_times": ["r²SCAN relaxations and elastic bands in our DFT code, for a hop into a vacancy, 4 runs (111 atoms): 37 to 59 s each on one H200.", "searches for lower electronic states, and single points in r²SCAN, PBEsol and RPBE, in our DFT code, 6 runs (111 to 112 atoms): 36 to 115 s each on one H200.", "a search for paths on the learned potential PET-MAD-S 1.6, 4 runs (111 atoms): 55 to 486 s each on 4 vCPUs (Intel Xeon).", "r²SCAN relaxations and elastic bands in our DFT code, for a hop into a vacancy, 4 runs (111 atoms): 18 to 56 s each on one H100.", "searches for lower electronic states, and single points in r²SCAN, PBEsol and RPBE, in our DFT code, 11 runs (111 to 112 atoms): 31 to 111 s each on one H100.", "r²SCAN relaxations in our DFT code, of a guest on the host's site, 4 runs (112 atoms): 109 to 173 s each on 8 vCPUs (AMD EPYC).", "r²SCAN relaxation of an element's crystal in our DFT code, 2 runs (1 atoms): 7 to 9 s each on 8 vCPUs (AMD EPYC).", "PBEsol relaxation of an element's crystal in our DFT code, 2 runs (1 atoms): 7 s each on 8 vCPUs (AMD EPYC).", "RPBE relaxation of an element's crystal in our DFT code, 2 runs (1 atoms): 7 to 8 s each on 8 vCPUs (AMD EPYC)."]}